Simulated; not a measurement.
{"formula": "Sc6BiP4", "space_group": "Cmcm", "property": "electric field gradients and quadrupole couplings", "method": {"name": "r²SCAN", "program": "dft", "known_error": "In our tests on 74 crystals, 83 quadrupole couplings of various elements lay typically 10% from the measured ones, and within 25% four times in five, though small ones can be far off."}, "notes": ["The gradients are for atoms at rest. Vzz is the tensor's principal value of largest size. A coupling is the size of eQVzz/h, for the isotope's tabulated quadrupole moment Q (Stone, IAEA, INDC(NDS)-0833, 2021, and for Bi arXiv:2503.19488). A site's number counts its element's sites in the structure's order. The gradients are calculated with harder PAW data than usual, which can change the gradients at elements other than Bi by about a tenth.", "Spin–orbit coupling is left out, which can move the gradients at and beside Bi. In our tests it moved some heavy elements' by next to nothing, and Bi's in Bi₂Se₃ by over half."], "structure": {"cell": {"a": 3.842, "b": 12.404, "c": 19.187}, "sites": [["Sc", "4a", 0, 0, 0], ["Sc", "4c", 0, 0.1547, 0.25], ["Sc", "8f", 0, 0.272, 0.58], ["Sc", "8f", 0, 0.4656, 0.1583], ["Bi", "4c", 0, 0.837, 0.25], ["P", "8f", 0, 0.0954, 0.1229], ["P", "8f", 0, 0.3634, 0.043]], "relaxed_in": "r²SCAN", "starting_structure": "a guess, made by putting other elements into another crystal's structure, and relaxing or resizing it with learned potentials"}, "values": {"sites": {"Sc1": {"Vzz_1e21_V_per_m2": -1.16, "asymmetry": 0.28, "isotope": "45Sc", "quadrupole_coupling_size_MHz": 6.19, "highest_NQR_line_MHz": 1.32}, "Sc2": {"Vzz_1e21_V_per_m2": -3.51, "asymmetry": 0.67, "isotope": "45Sc", "quadrupole_coupling_size_MHz": 18.7, "highest_NQR_line_MHz": 3.82}, "Sc3": {"Vzz_1e21_V_per_m2": 3.01, "asymmetry": 0.02, "isotope": "45Sc", "quadrupole_coupling_size_MHz": 16.0, "highest_NQR_line_MHz": 3.43}, "Sc4": {"Vzz_1e21_V_per_m2": -1.62, "asymmetry": 0.41, "isotope": "45Sc", "quadrupole_coupling_size_MHz": 8.63, "highest_NQR_line_MHz": 1.82}, "Bi": {"Vzz_1e21_V_per_m2": -23.5, "asymmetry": 0.41, "Vzz_axis": "along a", "isotope": "209Bi", "quadrupole_coupling_size_MHz": 240, "highest_NQR_line_MHz": 39.5}, "P1": {"Vzz_1e21_V_per_m2": -0.59, "asymmetry": 0.23}, "P2": {"Vzz_1e21_V_per_m2": -1.32, "asymmetry": 0.21}}}, "ground_state": {"method": "r²SCAN", "program": "dft", "energy_above_hull_meV_per_atom": 0, "magnetic_order": "none"}, "notes_on_the_results": {"notes": ["By Löwdin's projections, Bi's p orbital along the axis of Vzz holds 1.37 electrons, and the two across it 1.36 each on average. These counts move charge from anions to cations, so they compare only between sites with like neighbours, and to about 0.03 electron. In our tests an imbalance of under 0.2 electron followed the gradient poorly.", "At Sc1, Sc2, Sc3, Sc4, P1 and P2, a coarser mesh of k-points may change the gradient by up to a quarter, or by 0.04 × 10²¹ V/m² where it is small."]}, "run_times": {"this_property": ["r²SCAN single point with electric field gradients, 2 runs (22 atoms, 800 eV cutoff): 57 s (216 k-points) and 64 s (480 k-points) on 16 vCPUs (AMD EPYC).", "r²SCAN single point (22 atoms, 216 k-points): 27 s on 16 vCPUs (AMD EPYC).", "Together these used 39 vCPU-minutes."]}}